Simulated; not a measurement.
{"formula": "NaHoP2O7", "space_group": "P2_1/c", "property": "phonon spectrum", "method": {"name": "harmonic phonons by finite displacements in r²SCAN", "program": "Our DFT code for the forces and phonopy 4.13 for the interpolation, with our own scripts for the force constants and sums", "known_error": "In our tests of r²SCAN on insulators without moments, the highest optical frequency at Γ, without any longitudinal shift, was typically 1.3% from the measured one (91 crystals) and the entropy at 298 K 1.2% (62), with nine in ten within about 6 and 4%, but one soft polar mode was 30% too low."}, "notes": ["The force constants are from frozen waves at 8 distinct wavevectors, on a superlattice that is at least 10 Å across.", "The LO–TO splitting is from Born charges and ε∞ found by perturbation theory in our DFT code with r²SCAN.", "The optical frequencies at Γ are without the shift of the longitudinal modes.", "The sums over the modes are given whether or not the crystal survives to each temperature, and leave out anharmonicity and thermal expansion.", "The sums also lack the part of the 4f electrons that are held in the core.", "An instability between the calculated wavevectors could be missed, as could a weak one to a uniform strain.", "The Debye temperature is that of a Debye spectrum with the same mean frequency, and can lie far from the usual one, which rests on the sound waves.", "The dispersion's lines are in the reciprocal axes of the conventional cell, and run from Γ up to the wave that doubles the primitive cell. A point with * is interpolated, which is least sure for the lowest branches, and can make a real mode imaginary. At ζ = 0 the longitudinal modes have their shift for that direction. Only the lowest and the highest modes are listed, and … stands for the rest.", "Wavevectors q are in the reciprocal axes of the conventional cell.", "Our tests of these vibrations against measurement had no crystal with a partly filled 4f shell in the core.", "The remaining notes are on the crystal's structure and ground state.", "Ho is calculated as trivalent, with its 4f electrons held in the core, so their moment and levels are left out. Its PAW file is pslibrary's, regenerated with an added f projector that was set by agreement with VASP.", "The gap in r²SCAN is usually too narrow, but the 4f levels that are left out, above all Pr's and Tb's, can really lie inside a wide gap, and make the real one narrower still."], "values": {"has_imaginary_modes": false, "highest_frequency_cm-1": 1250, "optical_frequencies_at_gamma_cm-1": [49, 57, 60, 65, 66, 77, 81, 92, 94, 102, 105, 106, 110, 119, 126, 127, 132, 133, 133, 136, 137, 140, 144, 145, 148, 150, 153, 155, 160, 166, 168, 171, 173, 175, 177, 179, 181, 182, 186, 190, 190, 200, 202, 208, 214, 214, 214, 219, 222, 251, 252, 259, 262, 263, 281, 287, 294, 323, 337, 338, 346, 348, 352, 353, 365, 370, 372, 378, 383, 416, 421, 423, 428, 475, 475, 480, 483, 505, 514, 515, 521, 524, 524, 529, 546, 551, 555, 561, 571, 575, 576, 578, 580, 642, 642, 649, 651, 751, 752, 767, 769, 923, 925, 950, 955, 1011, 1013, 1016, 1017, 1053, 1053, 1058, 1064, 1065, 1068, 1070, 1072, 1096, 1098, 1101, 1104, 1132, 1134, 1142, 1168, 1169, 1191, 1210, 1220], "highest_longitudinal_frequency_at_gamma_cm-1": 1247, "frequencies_at_zone_boundary_cm-1": {"q = (1/2, 0, 0)": [28, 32, 35, 52, 57, 61, 62, 76, 77, 83, 96, 102, 108, 113, 115, 115, 123, 125, 126, 127, 136, 137, 137, 140, 142, 142, 149, 149, 151, 154, 156, 161, 164, 166, 171, 175, 175, 176, 178, 178, 182, 187, 188, 199, 201, 201, 205, 206, 218, 218, 227, 234, 250, 252, 255, 272, 274, 282, 288, 290, 330, 331, 342, 345, 353, 355, 356, 364, 371, 374, 376, 384, 418, 421, 424, 427, 475, 479, 481, 482, 508, 516, 516, 517, 520, 527, 528, 549, 550, 554, 558, 574, 576, 576, 578, 582, 642, 646, 647, 651, 753, 761, 766, 767, 926, 929, 933, 1012, 1014, 1014, 1016, 1032, 1051, 1057, 1060, 1063, 1066, 1067, 1068, 1075, 1092, 1093, 1106, 1111, 1127, 1136, 1142, 1147, 1169, 1207, 1247, 1250], "q = (0, 0, 1/2)": [31, 31, 42, 42, 55, 55, 64, 64, 82, 82, 90, 90, 98, 98, 105, 105, 120, 120, 133, 133, 134, 134, 140, 140, 146, 146, 146, 146, 155, 155, 157, 157, 164, 164, 169, 169, 182, 182, 183, 183, 187, 187, 190, 190, 200, 200, 210, 210, 214, 214, 223, 223, 254, 254, 265, 265, 279, 279, 290, 290, 327, 327, 344, 344, 351, 351, 359, 359, 375, 375, 376, 376, 418, 418, 426, 426, 475, 475, 483, 483, 516, 516, 519, 519, 526, 526, 543, 543, 556, 556, 569, 569, 577, 577, 581, 581, 642, 642, 650, 650, 753, 753, 768, 768, 934, 934, 965, 965, 1013, 1013, 1016, 1016, 1056, 1056, 1062, 1062, 1068, 1068, 1070, 1070, 1099, 1099, 1104, 1104, 1133, 1133, 1169, 1169, 1189, 1189, 1223, 1223], "q = (1/2, 0, 1/2)": [45, 45, 51, 51, 59, 59, 74, 74, 79, 79, 89, 89, 100, 100, 113, 113, 127, 127, 132, 132, 137, 137, 141, 141, 144, 144, 148, 148, 151, 151, 156, 156, 167, 167, 171, 171, 173, 173, 180, 180, 186, 186, 195, 195, 201, 201, 206, 206, 217, 217, 223, 223, 253, 253, 268, 268, 282, 282, 285, 285, 332, 332, 348, 348, 354, 354, 358, 358, 372, 372, 377, 377, 418, 418, 426, 426, 478, 478, 482, 482, 513, 513, 517, 517, 521, 521, 544, 544, 552, 552, 567, 567, 577, 577, 579, 579, 644, 644, 649, 649, 756, 756, 767, 767, 923, 923, 984, 984, 1013, 1013, 1017, 1017, 1054, 1054, 1062, 1062, 1066, 1066, 1072, 1072, 1093, 1093, 1110, 1110, 1137, 1137, 1143, 1143, 1184, 1184, 1248, 1248], "q = (0, 1/2, 0)": [52, 52, 66, 66, 69, 69, 76, 76, 87, 87, 91, 91, 100, 100, 108, 108, 121, 121, 126, 126, 134, 134, 137, 137, 140, 140, 155, 155, 160, 160, 168, 168, 170, 170, 174, 174, 188, 188, 191, 191, 205, 205, 207, 207, 213, 213, 214, 214, 222, 222, 227, 227, 249, 249, 256, 256, 267, 267, 276, 276, 328, 328, 332, 332, 349, 349, 361, 361, 365, 365, 383, 383, 422, 422, 434, 434, 476, 476, 481, 481, 509, 509, 518, 518, 524, 524, 535, 535, 555, 555, 561, 561, 584, 584, 586, 586, 643, 643, 644, 644, 757, 757, 760, 760, 920, 920, 925, 925, 1012, 1012, 1013, 1013, 1056, 1056, 1061, 1061, 1084, 1084, 1094, 1094, 1107, 1107, 1133, 1133, 1138, 1138, 1149, 1149, 1197, 1197, 1212, 1212], "q = (0, 1/2, 1/2)": [54, 54, 64, 64, 72, 72, 73, 73, 91, 91, 95, 95, 97, 97, 106, 106, 120, 120, 125, 125, 133, 133, 135, 135, 143, 143, 157, 157, 159, 159, 166, 166, 170, 170, 174, 174, 190, 190, 191, 191, 204, 204, 206, 206, 213, 213, 214, 214, 222, 222, 226, 226, 252, 252, 254, 254, 268, 268, 273, 273, 328, 328, 332, 332, 354, 354, 357, 357, 369, 369, 377, 377, 429, 429, 430, 430, 477, 477, 481, 481, 514, 514, 516, 516, 524, 524, 533, 533, 556, 556, 561, 561, 585, 585, 585, 585, 643, 643, 644, 644, 757, 757, 760, 760, 922, 922, 924, 924, 1012, 1012, 1013, 1013, 1056, 1056, 1061, 1061, 1087, 1087, 1091, 1091, 1108, 1108, 1131, 1131, 1138, 1138, 1149, 1149, 1201, 1201, 1208, 1208], "q = (1/2, 1/2, 0)": [57, 57, 65, 65, 78, 78, 84, 84, 86, 86, 98, 98, 110, 110, 119, 119, 122, 122, 125, 125, 132, 132, 137, 137, 143, 143, 151, 151, 155, 155, 164, 164, 174, 174, 179, 179, 187, 187, 194, 194, 199, 199, 201, 201, 209, 209, 215, 215, 222, 222, 229, 229, 247, 247, 255, 255, 274, 274, 278, 278, 329, 329, 335, 335, 350, 350, 359, 359, 368, 368, 382, 382, 422, 422, 432, 432, 476, 476, 480, 480, 512, 512, 516, 516, 525, 525, 534, 534, 556, 556, 561, 561, 582, 582, 587, 587, 643, 643, 644, 644, 755, 755, 762, 762, 924, 924, 930, 930, 1012, 1012, 1013, 1013, 1057, 1057, 1061, 1061, 1084, 1084, 1094, 1094, 1105, 1105, 1120, 1120, 1135, 1135, 1144, 1144, 1203, 1203, 1223, 1223], "q = (1/2, 1/2, 1/2)": [60, 60, 66, 66, 77, 77, 81, 81, 94, 94, 94, 94, 106, 106, 120, 120, 122, 122, 124, 124, 133, 133, 135, 135, 145, 145, 151, 151, 158, 158, 160, 160, 173, 173, 177, 177, 186, 186, 196, 196, 199, 199, 199, 199, 213, 213, 217, 217, 223, 223, 224, 224, 250, 250, 254, 254, 274, 274, 276, 276, 329, 329, 335, 335, 353, 353, 358, 358, 368, 368, 378, 378, 426, 426, 431, 431, 478, 478, 479, 479, 513, 513, 516, 516, 525, 525, 533, 533, 557, 557, 560, 560, 582, 582, 586, 586, 643, 643, 643, 643, 755, 755, 762, 762, 926, 926, 928, 928, 1012, 1012, 1013, 1013, 1057, 1057, 1061, 1061, 1086, 1086, 1092, 1092, 1106, 1106, 1120, 1120, 1135, 1135, 1144, 1144, 1207, 1207, 1220, 1220]}, "dispersion_cm-1": {"(ζ, 0, 0)": {"ζ = 0": [0, 0, 0, 49, 57, 60, 65, 66, 77, 81, 92, 94, 103, 105, 106, 110, 119, "…", 1169, 1191, 1194, 1220, 1248], "ζ = 1/4*": [20, 20, 39, 51, 57, 59, 63, 65, 80, 91, 96, 97, 101, 102, 108, "…", 1157, 1173, 1203, 1238, 1249], "ζ = 1/2": [28, 32, 35, 53, 57, 61, 62, 76, 77, 83, 96, 102, 108, 113, 115, "…", 1147, 1169, 1207, 1247, 1250]}, "(0, ζ, 0)": {"ζ = 0": [0, 0, 0, 49, 57, 60, 65, 66, 77, 81, 92, 94, 103, 106, 108, 110, 119, "…", 1169, 1191, 1195, 1210, 1228], "ζ = 1/4*": [34, 47, 49, 57, 69, 74, 74, 77, 81, 85, 86, 98, 98, 101, 111, "…", 1162, 1192, 1195, 1208, 1219], "ζ = 1/2": [52, 52, 66, 66, 69, 69, 76, 76, 87, 87, 91, 91, 100, 100, 108, 108, 121, 121, 126, 126, 134, 134, 137, 137, 140, 140, 155, 155, 160, 160, "…", 1133, 1133, 1138, 1138, 1149, 1149, 1197, 1197, 1212, 1212]}, "(0, 0, ζ)": {"ζ = 0": [0, 0, 0, 49, 57, 60, 65, 66, 77, 81, 92, 94, 103, 105, 106, 110, 119, "…", 1169, 1186, 1191, 1220, 1226], "ζ = 1/4*": [15, 22, 30, 44, 56, 57, 63, 70, 79, 84, 85, 95, 96, 103, 107, "…", 1169, 1187, 1191, 1221, 1226], "ζ = 1/2": [31, 31, 42, 42, 55, 55, 64, 64, 82, 82, 90, 90, 98, 98, 105, 105, 120, 120, 133, 133, 134, 134, 140, 140, 145, 145, 146, 146, 155, 155, "…", 1104, 1104, 1133, 1133, 1169, 1169, 1189, 1189, 1223, 1223]}}, "density_of_states": {"bin_width_cm-1": 100, "percent_of_modes": [9, 23, 13, 9, 6, 12, 3, 3, 0, 3, 10, 6, 2]}, "mean_frequency_cm-1": 470, "mean_frequency_by_element_cm-1": {"Na": 162, "Ho": 135, "P": 650, "O": 511}, "debye_temperature_of_the_mean_frequency_K": 902, "widest_gap_cm-1": 151, "branch_groups": [{"branches": 60, "range_cm-1": [0, 295], "kinetic_energy_percent": {"O": 51, "Na": 20, "Ho": 19, "P": 10}}, {"branches": 12, "range_cm-1": [322, 385], "kinetic_energy_percent": {"O": 87, "P": 11}}, {"branches": 4, "range_cm-1": [416, 434], "kinetic_energy_percent": {"O": 96}}, {"branches": 4, "range_cm-1": [473, 484], "kinetic_energy_percent": {"O": 88, "P": 12}}, {"branches": 16, "range_cm-1": [505, 590], "kinetic_energy_percent": {"O": 71, "P": 28}}, {"branches": 4, "range_cm-1": [640, 652], "kinetic_energy_percent": {"O": 72, "P": 27}}, {"branches": 4, "range_cm-1": [751, 769], "kinetic_energy_percent": {"O": 56, "P": 44}}, {"branches": 8, "range_cm-1": [920, 1032], "kinetic_energy_percent": {"O": 86, "P": 14}}, {"branches": 20, "range_cm-1": [1051, 1250], "kinetic_energy_percent": {"O": 63, "P": 37}}], "zero_point_energy_meV_per_atom": 87.4, "vibrational_free_energy_meV_per_atom": {"50 K": 87, "100 K": 85, "200 K": 76, "298 K": 60, "600 K": -22, "1000 K": -182}, "vibrational_entropy_J_per_K_mol_atoms": {"50 K": 1.6, "100 K": 5.5, "200 K": 12.8, "298 K": 18.9, "600 K": 32.4, "1000 K": 44.0}, "isochoric_heat_capacity_J_per_K_mol_atoms": {"50 K": 3.4, "100 K": 7.9, "200 K": 13.4, "298 K": 16.7, "600 K": 21.6, "1000 K": 23.6}, "isochoric_specific_heat_at_298_K_J_per_g_K": 0.508, "mean_on_site_force_constant_N_per_m": {"Na": 39, "Ho": 260, "P": 1038, "O": 361}, "rms_displacement_along_one_axis_at_298_K_Å": {"Na": 0.131, "Ho": 0.083, "P": 0.083, "O": 0.114}, "rms_displacement_along_one_axis_at_0_K_Å": {"Na": 0.07, "Ho": 0.033, "P": 0.041, "O": 0.062}, "rms_displacement_by_axis_at_298_K_Å": {"Na": {"a": 0.136, "b": 0.118, "c": 0.137}, "Ho": {"a": 0.081, "b": 0.086, "c": 0.079}, "P": {"a": 0.084, "b": 0.081, "c": 0.081}, "O": {"a": 0.115, "b": 0.116, "c": 0.107}}}, "structure": {"cell": {"a": 8.632, "b": 5.366, "c": 13.977, "beta": 110.16}, "sites": [["Na", "4e", 0.0546, 0.2215, 0.3345], ["Ho", "4e", 0.2475, 0.2342, 0.6472], ["P", "4e", 0.189, 0.7153, 0.4775], ["P", "4e", 0.3132, 0.7444, 0.3122], ["O", "4e", 0.0295, 0.6981, 0.8968], ["O", "4e", 0.1878, 0.0642, 0.9972], ["O", "4e", 0.215, 0.5067, 0.273], ["O", "4e", 0.2162, 0.5299, 0.7553], ["O", "4e", 0.2367, 0.6348, 0.0747], ["O", "4e", 0.3315, 0.7285, 0.9301], ["O", "4e", 0.487, 0.7324, 0.3116]], "relaxed_in": "r²SCAN", "starting_structure": "a calculated one from the Materials Project"}, "ground_state": {"method": "r²SCAN", "program": "our DFT code", "energy_above_hull_meV_per_atom": 19, "magnetic_order_without_4f_moments": "none"}, "notes_on_the_results": {"notes": ["The zone's boundary is listed only where a wave doubles the cell. The softest mode there has 50% of its kinetic energy on Ho, 30% on O and 14% on P, and moves the atoms mostly along b. O moves furthest."]}, "run_times": {"this_property": ["Our DFT code, r²SCAN single point, 300 runs: from 14 s (44 atoms, 32 k-points) to 1.9 min (88 atoms, 16 k-points) on 16 vCPUs, summing to 5.1 h.", "Our DFT code, r²SCAN DFPT permittivity and Born charges with their ground state (44 atoms, 18 k-points): 5.1 min on 16 vCPUs (Intel Xeon).", "phonopy, phonon spectrum and thermal properties from given force constants (44 atoms): 13 s on 4 vCPUs (AMD EPYC).", "phonopy, phonon density of states from given force constants (44 atoms): 4 s on 4 vCPUs (AMD EPYC).", "phonopy, phonon dispersion from given force constants (44 atoms): 3 s on 4 vCPUs (AMD EPYC).", "Together these used 82 vCPU-hours."]}}